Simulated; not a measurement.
{"material": "amorphous Ge₂₅Si₆Te₄₁Se₂₈", "nominal_atomic_percent": {"Ge": 25.0, "Se": 28.0, "Si": 6.0, "Te": 41.0}, "how_its_cells_were_made": "A learned potential (a NEP) cooled 6 melts of about 100 atoms (starting temperature 1200 K) at 0.7 K/ps, under 0.3 GPa, and another, PET-MAD, annealed them. VASP, in r²SCAN+rVV10 without spin, then relaxed each glass's atoms and volume at 0 K. The melts were cooled under a load, which was chosen to bring six trial glasses near their measured densities. So fast a quench leaves more disorder than a real glass has, and the composition may really crystallise or unmix.", "cell": "Number 3 of 6. One cell's values scatter about the glass's.", "atoms_in_the_cell": {"Ge": 25, "Se": 28, "Si": 6, "Te": 41}, "structure": {"method": "A learned potential's quench, last relaxed in r²SCAN+rVV10 by our DFT code.", "cubic_cell_side_angstrom": 14.919, "positions_angstrom": {"Ge": [[9.08, 12.8, 3.38], [12.48, 10.66, 3.45], [11.32, 5.03, 6.18], [0.56, 12.42, 0.34], [14.09, 6.7, 4.41], [5.11, 9.28, 10.3], [5.08, 2.5, 14.34], [10.2, 13.96, 9.79], [13.23, 3.4, 14.64], [8.29, 1.18, 12.11], [11.6, 6.05, 14.24], [1.52, 8.46, 14.82], [8.09, 4.38, 13.89], [6.04, 0.68, 13.01], [5.93, 14.61, 3.99], [13.65, 13.69, 3.32], [2.02, 7.49, 5.48], [8.12, 10.99, 11.51], [4.68, 1.59, 5.03], [6.35, 10.59, 14.48], [2.98, 10.36, 2.24], [14.46, 7.95, 12.37], [3.58, 10.56, 7.18], [1.95, 7.7, 9.11], [1.96, 1.56, 8.0]], "Se": [[0.58, 2.77, 14.58], [12.82, 5.18, 1.21], [12.41, 4.46, 12.65], [14.81, 8.4, 5.95], [5.95, 2.21, 6.96], [5.57, 9.56, 8.0], [5.14, 3.6, 3.8], [0.63, 9.44, 1.86], [9.87, 9.32, 1.62], [4.05, 0.11, 11.78], [10.4, 3.11, 7.25], [3.64, 2.82, 9.19], [0.01, 14.08, 13.38], [6.97, 6.95, 2.62], [7.3, 8.73, 11.07], [1.66, 9.98, 8.43], [12.34, 1.25, 0.28], [9.82, 14.27, 12.13], [4.15, 13.31, 3.05], [0.7, 6.47, 13.82], [6.46, 10.67, 2.1], [3.61, 1.32, 0.96], [9.32, 2.35, 13.91], [7.29, 5.51, 6.28], [3.07, 12.39, 14.71], [6.33, 4.14, 0.59], [2.73, 6.27, 7.38], [9.31, 6.17, 14.9]], "Si": [[7.94, 9.09, 2.73], [8.2, 6.61, 4.52], [4.2, 14.01, 0.9], [14.55, 0.73, 0.02], [6.86, 3.49, 5.29], [2.99, 2.09, 11.24]], "Te": [[13.76, 4.42, 5.64], [11.96, 7.87, 3.24], [1.02, 10.11, 12.83], [13.17, 12.11, 11.09], [12.76, 14.1, 9.25], [3.64, 3.96, 12.77], [6.55, 13.79, 14.86], [11.3, 3.82, 9.55], [3.82, 7.9, 1.02], [14.67, 11.71, 4.61], [6.39, 12.75, 10.51], [3.18, 13.07, 6.63], [12.07, 8.43, 13.33], [0.78, 14.72, 2.09], [10.36, 14.31, 5.34], [8.45, 8.98, 5.26], [14.76, 2.87, 8.74], [3.85, 9.25, 4.84], [10.64, 11.43, 5.33], [5.79, 7.94, 13.99], [8.34, 0.1, 8.42], [7.19, 12.9, 5.43], [12.71, 0.75, 4.67], [10.29, 5.34, 3.72], [9.76, 6.08, 9.79], [7.6, 0.72, 2.23], [8.87, 2.27, 4.35], [14.36, 7.25, 9.86], [11.15, 7.27, 7.46], [3.61, 7.3, 11.04], [0.48, 1.41, 11.04], [7.36, 5.07, 11.54], [1.75, 14.03, 8.96], [2.11, 1.52, 5.41], [1.54, 5.94, 3.48], [12.01, 12.6, 1.64], [9.06, 10.65, 13.93], [4.24, 11.36, 11.52], [7.73, 2.47, 9.97], [12.1, 10.03, 9.59], [9.62, 11.32, 9.3]]}}, "density": {"method": "The volume that VASP's r²SCAN+rVV10 gave after the learned potential's quench.", "known_error": "It was about 4% under the measured density in 32 chalcogenide glasses and films.", "g_per_cm3": 4.71}, "thermal_conductivity": {"method": "Calculated by the harmonic theory of Allen and Feldman, in r²SCAN+rVV10 without spin, by our plane-wave PAW DFT code. That relaxed the cell's atoms again at its volume, to 0.003 eV/Å, and found its force constants by perturbation theory, at 300 eV and Γ. They were interpolated to 4×4×4 wavevectors, with the long-ranged forces of the Born charges. A mode's diffusivity sums its couplings to the others by the heat flux, and we gave that sum's delta function a Gaussian's standard deviation of 0.35 meV, which is four spacings of the lower half of the modes. The modes have Bose–Einstein statistics, and the structure is frozen at every temperature. Anharmonicity, the long free paths of sound waves, any electrons' heat and a film's interfaces are left out.", "known_error": "It usually reads low, and it failed its check on changes. For about 35 chalcogenide glasses and films at room temperature, it gave a median of about 0.75 of the measured value, and 0.6 to 1.15 for eight in ten. Most bulk selenides read about 0.7, as did Ge₂Sb₂Te₅, the best-measured film, while one laboratory's films and two Te-rich glasses mostly read high. It followed the changes among bulk Ge–Ga–Se glasses, but among like tellurides it did worse than assuming none. Other temperatures are unchecked, and many such glasses soften or crystallise below 600 K.", "at_300_k_w_per_m_k": 0.122, "along_x_y_and_z_at_300_k_w_per_m_k": [0.13, 0.114, 0.122], "by_temperature_w_per_m_k": {"100 K": 0.113, "150 K": 0.118, "200 K": 0.12, "250 K": 0.121, "300 K": 0.122, "400 K": 0.123, "500 K": 0.123, "600 K": 0.123}}, "dielectric_response": {"method": "Perturbation theory in r²SCAN+rVV10 by our DFT code, on one shifted k-point, with the ions' part from the harmonic modes at Γ. One soft mode can dominate that part in a cell.", "known_error": "These weren't checked against measurements, and defect levels in a quenched cell's gap can inflate them. In 99 chalcogenide cells the electronic constant was a median 6% above that of a method in VASP, and the static one 9%. In this cell, the program warned that the k-points may be too few for this response.", "electronic_dielectric_constant": 10.8, "static_dielectric_constant": 24.7, "mean_born_charges_e": {"Ge": 2.2, "Se": -1.59, "Si": 2.35, "Te": -0.6}}, "run_times": ["r²SCAN+rVV10 relaxation, perturbation theory with a field and Allen–Feldman sums in our DFT code (100 atoms): 2,806 s on 16 vCPUs (AMD EPYC)."]}